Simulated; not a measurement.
{"formula": "BaGeO3", "space_group": "P-62m", "property": "band gap", "method": {"name": "HSE06, without phonons or spin–orbit coupling, but for the values that name the coupling", "program": "dft", "known_error": "In our tests on crystals other than halides to which it gave 4 to 6 eV, HSE06 missed 14 measured band gaps by 0.4 eV on average, nearly always too narrow, and 28 edges of absorption by as much, either way."}, "caution": "The crystal's structure or ground state is in some doubt; see the notes after the results.", "structure": {"cell": {"a": 7.327, "c": 5.81}, "sites": [["Ba", "3f", 0.3365, 0, 0], ["Ge", "3g", 0.7412, 0, 0.5], ["O", "3g", 0.229, 0, 0.5], ["O", "6i", 0.6428, 0, 0.2316]], "relaxed_in": "r²SCAN", "starting_structure": "a calculated one from the Alexandria database"}, "values": {"band_gap_eV": 5.02, "gap_type": "direct", "valence_top_at": "Γ", "conduction_bottom_at": "Γ", "least_direct_gap_eV": 5.02, "band_gap_with_spin_orbit_eV": 5.01}, "ground_state": {"method": "r²SCAN", "program": "dft", "energy_above_hull_meV_per_atom": 77, "band_gap_eV": 3.93, "magnetic_order": "none"}, "notes_on_the_results": {"notes": ["The gap with spin–orbit coupling is HSE06's, less the 0.01 eV that the coupling takes from the gap in r²SCAN on this structure.", "The remaining notes are on the crystal's structure and ground state.", "The crystal lies 77 meV per atom above another structure of this formula, one from OQMD in space group C2/c.", "Another structure of this formula, one from the Materials Project in space group P2_12_12_1, lies 62 meV per atom below the crystal."]}, "run_times": {"this_property": ["HSE06 single point with band energies (15 atoms, 36 k-points, bands at 2 k-points): 24 s on 16 vCPUs (AMD EPYC).", "r²SCAN+SOC single point with band energies (15 atoms, 4×4×4 k-mesh, with a search for the band edges over many further k-points): 33 s on 16 vCPUs (AMD EPYC).", "Together these used 15 vCPU-minutes.", "Of these, the runs added for a study of the band edges with spin–orbit coupling (methods run: r²SCAN+SOC) used 8.8 vCPU-minutes.", "A calculation may also rest on runs that weren't added for it."]}}